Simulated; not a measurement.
{"formula": "AlTiN2", "space_group": "P4/mmm", "property": "surface energy and work function", "of": {"face": "(1 0 0)", "termination": "half a plane of TiN, with AlN at 1.46 Å beneath it as cut"}, "method": {"name": "r²SCAN on a slab", "program": "dft", "known_error": "In our r²SCAN tests, work functions were 0.2 eV too low on average and up to 0.7 (37 faces of 16 crystals), and five elements' mean surface energies within 21% of measurement; compounds' are untested."}, "notes": ["The surface stress is rough: in our test on one face of a metal, it went from 0.8 to 1.9 N/m with the mesh and the thickness.", "The cut leaves half of one plane on each side, and a face that ends in a whole plane can have very different values.", "The cut breaks 32.5 Al–Ti (2.95 Å), 16.3 Al–N (2.07 Å), 16.3 Ti–N (2.07 Å) and 16.3 Ti–Ti (2.93 Å) bonds per nm², for the two new faces together.", "The slab is bare and stoichiometric. A learned potential (PET-OMat) chose its cut and starting positions, from which r²SCAN relaxed it. A reconstruction may have been missed, and no other thickness was tried."], "caution": "The crystal's structure or ground state is in some doubt; see the notes after the results.", "values": {"surface_energy_J_per_m2": 2.48, "work_function_eV": 2.38, "tensile_surface_stress_averaged_over_directions_N_per_m": 1.9, "outer_atoms_move_out_from_slab_middle_A": {"Ti": -0.21, "N": -0.14}}, "structure": {"cell": {"a": 2.927, "c": 4.204}, "sites": [["Al", "1a", 0, 0, 0], ["Ti", "1d", 0.5, 0.5, 0.5], ["N", "1b", 0, 0, 0.5], ["N", "1c", 0.5, 0.5, 0]], "relaxed_in": "r²SCAN", "starting_structure": "an ordered model of a disordered alloy, made by putting other elements into a structure from the Materials Project or the Crystallography Open Database and relaxing it with the learned potential PET-OMat", "slab": {"atoms": 40, "thickness_A": 14.6, "surface_cell": {"a": 4.2, "b": 5.85, "gamma": 90.0}}}, "ground_state": {"method": "r²SCAN", "program": "dft", "energy_above_hull_meV_per_atom": 267, "magnetic_order": "none"}, "notes_on_the_results": {"notes": ["Another cut of this face gives 1.96 J/m².", "The remaining notes are on the crystal's structure and ground state.", "Another structure of this formula, one from the Materials Project in space group R-3m, lies 50 meV per atom below the crystal."]}, "run_times": {"this_property": ["The learned potential PET-OMat, first guess at the structure, which DFT may not use (4 atoms): 9 s on 4 vCPUs (AMD EPYC).", "The learned potential PET-OMat, screening and relaxations of candidate slabs, 3 runs (at most 112 atoms): from 20 s (1 face) to 95 s (12 faces) on 16 vCPUs (Intel Xeon), summing to 2.7 min.", "r²SCAN relaxation in a fixed cell, 4 runs (cell with vacuum): from 7 s (16 atoms, 169 k-points, 6 steps) to 44 s (40 atoms, 64 k-points, 5 steps) on 16 vCPUs (AMD EPYC), summing to 89 s.", "r²SCAN single point, 2 runs: 28 s (4 atoms, 5,824 k-points) and 39 s (16 atoms, 361 k-points, cell with vacuum) on 4 vCPUs (Intel Xeon).", "r²SCAN single point, 6 runs: from 4 s (4 atoms, 5,776 k-points) to 47 s (40 atoms, 121 k-points, cell with vacuum) on 16 vCPUs (AMD EPYC), summing to 2.0 min.", "Together these used 1.7 vCPU-hours.", "These runs were for 4 cuts of its faces together."]}}